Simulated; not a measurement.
{"formula": "Sc4Ru5In", "space_group": "P4/mmm", "property": "optical response and colour of a metal", "method": {"name": "r²SCAN", "program": "dft", "known_error": "In our tests on 21 metals, its reflectance near 633 nm missed the measured one by 4 percentage points in the median, but by 19 to 28 in copper, TiN and AuAl₂, and in an earlier test by 38 in VN."}, "notes": ["The spectrum is that of independent particles, without local fields or spin–orbit coupling. The free electrons' damping isn't calculated, but taken as 0.1 eV. The transitions between bands are smeared by 0.1 eV, and their lifetimes, which would smooth peaks and dips, are left out.", "A reflectance is a flat surface's at normal incidence, and the colour is that of its mirror reflection in daylight. They and ε are means over polarisations. The film is free-standing and has that mean ε, and the sunlight is AM1.5G. The sphere is far smaller than the wavelength, and a value for a range is a mean over photon energy. The dip is the lowest clear local minimum from 390 to 750 nm, and its place is only rough.", "The lowest plasmon is taken as the first energy at which ε₁ rises through zero with an ε₂ under 2, or under 5 if that zero is sharp. The strongest peak of energy loss can lie far higher. Over 8 eV ε₁ often grazes zero, so the plasmon can be many eV wide, and another zero could have counted. Its energy hasn't been tested against measurement."], "values": {"unscreened_plasma_energy_of_free_electrons_eV": 5.73, "least_unscreened_plasma_energy_over_polarisations_eV": 3.9, "polarisation_of_plasmon_and_onset": "across c", "lowest_plasmon_eV": 11.7, "interband_onset_eV": null, "reflectance_percent": {"450 nm": 42, "550 nm": 38, "633 nm": 36, "650 nm": 40}, "permittivity_at_633_nm": {"ε1": 1.5, "ε2": 8.4}, "dip_in_reflectance": {"wavelength_nm": 610, "reflectance_percent": 34}, "interband_ε2": {"0.5 eV": 69, "0.75 eV": 33, "1 eV": 15, "1.25 eV": 9.2, "1.5 eV": 8.8, "2 eV": 8.2, "3 eV": 12, "5 eV": 12}, "colour_CIELAB": {"L*": 68, "a*": -2, "b*": -4, "C*": 5}, "sunlight_absorbed_by_an_opaque_piece_percent": 40, "daylight_through_a_10_nm_film_percent": 38, "width_of_hyperbolic_range_eV": 0.0, "absorption_of_a_small_sphere_in_water_um2_per_um3": {"400 to 700 nm": 16, "700 to 1350 nm": 8.2}, "mean_interband_ε2_from_800_to_2500_nm": 22}, "structure": {"cell": {"a": 3.206, "c": 15.887}, "sites": [["Sc", "2g", 0, 0, 0.1002], ["Sc", "2g", 0, 0, 0.3011], ["Ru", "1c", 0.5, 0.5, 0], ["Ru", "2h", 0.5, 0.5, 0.2002], ["Ru", "2h", 0.5, 0.5, 0.3995], ["In", "1b", 0, 0, 0.5]], "relaxed_in": "r²SCAN", "starting_structure": "a calculated one from the Alexandria database"}, "ground_state": {"method": "r²SCAN", "program": "dft", "energy_above_hull_meV_per_atom": 56, "magnetic_order": "none"}, "notes_on_the_results": {"notes": ["The free electrons' plasma energy is 5.73 eV (6.4 across c and 3.9 along c). The plasmon is given for light polarised across c, where the crystal conducts best. That polarisation's ε₁ first rises through zero at 1.82 eV, but with an ε₂ of 9.9 that is too damped to count as a plasmon. The lowest zero that is sharp, or has little loss, is the plasmon at 11.70 eV.", "Up to 8 eV, the mean ε₂ of the transitions between bands has a local peak of 19 at 3.9 eV. For light polarised across c, the ε₂ of the transitions between bands is already over 1 at 0.3 eV, the lowest energy that is looked at, so no onset is given. A clear window, in which it stays under 1 just above the plasmon, is looked for only where the plasmon lies under 5 eV.", "At 633 nm, by axis, ε is 2.3 + 9.9i across c and −0.17 + 5.3i along c. Depending on the polarisation, it reflects 38% across c and 33% along c, a contrast of 6 points by the unrounded values.", "Between 0.5 and 5 eV, a small sphere of it in water absorbs with its most prominent peak at 1.87 eV, where its cross-section for each volume is 24 μm² per μm³ and ε is −3.2 + 5.4i for the polarisation that absorbs most. By 5 eV that cross-section has risen further, to 46. The sphere's plasmon needs ε₁ near −3.5 and a small ε₂.", "From 1.82 eV to 1.96 eV, ε₁ is negative for one polarisation and positive for another. But to count as hyperbolic it has to be larger in size than ε₂ in both, and no such range is 0.05 eV wide. Within that stretch it comes nearest at 1.93 eV, where ε is 1.8 + 9.9i across c and −1.1 + 5.2i along c."]}, "run_times": {"this_property": ["r²SCAN single point with independent-particle optics (10 atoms, 392 k-points, 166 bands, k·p interpolation between the k-points): 1.8 min on 4 vCPUs (AMD EPYC)."]}}